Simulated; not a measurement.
{"formula": "MoN", "space_group": "P6_3/mmc", "property": "dilute substitutional solute", "of": {"solute": "Ir"}, "method": {"name": "r²SCAN supercell, relaxed in a fixed cell and corrected for its strain", "program": "dft", "known_error": "In pure non-magnetic metals, plain r²SCAN missed 22 measured heats of solution by 0.13 eV on average and up to 0.5, 32 changes of volume by 0.6 Å³ and up to 3.8, with transition metals' the worst, and 18 bindings with a vacancy by 0.07 eV and up to 0.2, and all three heats at saturation were 0.3 to 0.7 eV too high; no compound was checked."}, "notes": ["One atom of Ir took the place of one of Mo or N in a supercell of 96 atoms that repeats every 9.9 Å, and the atoms were relaxed in the fixed cell. Each of three unlike sites was calculated.", "No site between the atoms was calculated. Each relaxation kept its starting symmetry, so a lower form with less would have been missed. Zero-point motion and the entropy of vibrations are left out.", "An element's sites are numbered in the order in which the structure lists them."], "caution": "The crystal's structure or ground state is in some doubt; see the notes after the results.", "values": {"replaces": "Mo", "site": ["Mo", "2a", 0, 0, 0], "heat_of_solution_from_its_element_eV": 3.34, "chemical_potential_of_the_replaced_atom_for_that_heat_from_its_element_eV": 0.0, "heat_of_solution_at_saturation_eV": 4.02, "change_of_volume_Å3_per_solute_atom": 1.2}, "structure": {"cell": {"a": 2.846, "c": 11.392}, "sites": [["Mo", "2a", 0, 0, 0], ["Mo", "2b", 0, 0, 0.25], ["N", "4f", "1/3", "2/3", 0.1302]], "relaxed_in": "r²SCAN", "starting_structure": "a calculated one from the Materials Project"}, "ground_state": {"method": "r²SCAN", "program": "dft", "energy_above_hull_meV_per_atom": 47, "magnetic_order": "none"}, "notes_on_the_results": {"notes": ["Its heat of solution on Mo1 is 3.34 eV, counted from fcc Ir (space group Fm-3m). That is for the growth of the host that favours the solute most, with a chemical potential, counted from the element at 0 K, of 0.00 eV for Mo, in equilibrium with solid Mo₅N₆ (structure by analogy). It would be 4.48 eV on Mo2 and 4.73 eV on N, in the growth that favours each. At saturation the heat on Mo1 is 4.02 eV, with chemical potentials, counted from the elements at 0 K, of −0.68 eV for Ir and 0.00 eV for Mo, in equilibrium with solid Mo₅N₆ (structure by analogy) and solid MoIr from the Materials Project. The higher that is, the less dissolves. The host lies 47 meV per atom above its competing phases, which set the chemical potentials. Its own atoms' are on average that much higher, and one element's may be several times that, which would shift the heats.", "Relaxing moves the nearest atoms: 6 N by 0.04 Å outwards on average. By the cell's stress and the host's bulk modulus, each atom of Ir would swell the crystal by 1.2 Å³, or 12% of a mean atom's volume. The Ir has next to no moment.", "The remaining notes are on the crystal's structure and ground state.", "Another structure of this formula, a measured one (COD 1532798) in space group P6_3mc, lies 14 meV per atom below the crystal."]}, "run_times": {"this_property": ["Choice of a supercell: 2 s on 16 vCPUs (Intel Xeon).", "r²SCAN single point, 3 runs (8 atoms, 2,160 k-points): 9 to 11 s each on 4 vCPUs (AMD EPYC), summing to 30 s.", "r²SCAN single point, 6 runs (96 atoms): from 54 s (3×3×3 k-mesh, spin-polarised) to 2.9 min (180 k-points) on 16 vCPUs (AMD EPYC), summing to 9.9 min.", "r²SCAN relaxation in a fixed cell, 6 runs (96 atoms, 3×3×3 k-mesh): from 32 s (4 steps) to 1.9 min (9 steps) on 16 vCPUs, summing to 7.1 min.", "Together these used 4.6 vCPU-hours.", "Its runs, timed or not, include those on the perfect crystal, but not any shared ones behind its elements' energies and its competing phases."]}}